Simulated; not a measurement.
{"formula": "Ag3ZnSn", "space_group": "P2_1/m", "property": "plasma frequency and Fermi velocity", "method": {"name": "r²SCAN", "program": "The DFT code and BoltzTraP2 26.3.1", "known_error": "In our tests on 28 metals, its plasma frequencies missed the measured ones by 13% in the median and were mostly too high, most of all in the magnets Fe and FeSn, at 1.7 and 2.6 times the measured."}, "notes": ["BoltzTraP2 interpolated the bands from 5984 irreducible k-points. The sums over the Fermi surface are at 300 K, without spin–orbit coupling. The plasma frequency is Drude's, unscreened. All electrons are taken to have one mean free path λ, which isn't calculated. Correlations that make electrons heavier are left out.", "The remaining notes are on the crystal's structure and ground state.", "r²SCAN puts grey tin, the reference for Sn, about 0.1 eV per atom too far below white tin, the metal (against the real difference in Mehl et al., arXiv:2010.07168). So a metal's formation energy can be about 0.1 eV too high for each Sn atom, as our fit to measured intermetallics also finds, with a wide scatter. That changes its energy above the hull only where elemental Sn is a competing phase."], "structure": {"cell": {"a": 6.751, "b": 4.206, "c": 6.876, "beta": 106.39}, "sites": [["Ag", "2e", 0.0014, 0.25, 0.3532], ["Ag", "2e", 0.326, 0.25, 0.1673], ["Ag", "2e", 0.6647, 0.25, 0.5337], ["Zn", "2e", 0.9555, 0.25, 0.8892], ["Sn", "2e", 0.3504, 0.25, 0.7652]], "relaxed_in": "r²SCAN", "starting_structure": "a calculated one from the Alexandria database"}, "values": {"plasma_frequency_eV": 6.64, "rms_fermi_velocity_1e5_m_per_s": 10.3, "resistivity_times_mean_free_path_1e-16_ohm_m2": 11.9, "lowest_plasma_frequency_eV": 6.09, "highest_plasma_frequency_eV": 7.04, "resistivity_times_mean_free_path_along_best_axis_1e-16_ohm_m2": 10.6, "resistivity_times_mean_free_path_along_worst_axis_1e-16_ohm_m2": 13.9}, "ground_state": {"method": "r²SCAN", "program": "dft", "energy_above_hull_meV_per_atom": 60, "magnetic_order": "none"}, "notes_on_the_results": {"notes": ["The plasma frequency is 7.04 eV along b, 6.75 at 5° from a and 6.09 at 5° from the normal to the ab plane, with a root mean square of 6.64. On their own k-mesh, these sums have 0.30 states per eV and atom at the Fermi level.", "The resistivity times λ is 10.6 × 10⁻¹⁶ Ω m² along b, 11.5 at 5° from a and 13.9 at 5° from the normal to the ab plane, with a harmonic mean of 11.9."]}, "run_times": {"this_property": ["r²SCAN single point with band energies, 16 runs (10 atoms, 240 k-points): from 19 s (bands at 113 k-points) to 73 s (bands at 998 k-points) on 16 vCPUs (Intel Xeon), summing to 11 min.", "BoltzTraP2, band interpolation and Boltzmann transport, 4 runs (10 atoms, 6 bands): from 13 s (113 irreducible k-points) to 30 s (2,228 irreducible k-points) on 4 vCPUs (Intel Xeon), summing to 71 s.", "BoltzTraP2, band interpolation and Boltzmann transport (10 atoms, 6 bands, 5,984 irreducible k-points): 1.7 min on 32 vCPUs (AMD EPYC).", "Together these used 3.8 vCPU-hours."]}}